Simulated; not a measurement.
{"formula": "BaGaUO5", "space_group": "C2/c", "property": "effective masses", "method": {"name": "r²SCAN+U without spin–orbit coupling or phonons, as the bare bands' conductivity masses, averaged over each edge's carriers at 300 K", "program": "The DFT code and BoltzTraP2 26.3.1"}, "notes": ["A carrier's mass is the harmonic mean over directions.", "The distance to the next band is the least at one k-point, among the states within 0.1 eV of the edge.", "The moments are held in their order, which a real crystal may have lost at 300 K. Another order, even of nearly the same energy, can halve or double a heavy mass.", "Values are capped at 50 mₑ. A heavier mass is only rough, and the interpolation's noise can make it far too light.", "These masses can depend strongly on the U, and with the same U two codes differed by a quarter in one of our tests. Real carriers in such a crystal may hop as small polarons, which are left out.", "In reality an actinide's 5f bands are much changed by spin–orbit coupling and by correlation, which are left out, so the figures for any edge that is made of them are only a rough guide.", "The remaining notes are on the crystal's structure and ground state.", "The ground state's moments on uranium are the spins alone, without the orbital moments that spin–orbit coupling brings. The real moments on uranium, and their order, may be quite different, or they may vanish.", "In our tests on UO₂, CeO₂ and CeF₃, the gap in r²SCAN+U was about 1 to 3 eV too narrow (against the measured gaps in Chen and Kaltsoyannis, J. Phys. Chem. C 126, 11426, 2022; Lukens et al., Chemical Science, 2023; and Itoh et al., Journal of Luminescence, 2009).", "With spin–orbit coupling a gap in r²SCAN+U is usually too narrow, so it needn't be nearer the real one than the gap without.", "r²SCAN+U can choose the wrong magnetic order, or give one to a crystal that really has none."], "caution": "Some of these results are doubtful; see the notes after them.", "values": {"electron_mass_mₑ": 4.0, "electron_masses_by_direction_mₑ": {"along c": 1.6, "along b": 12, "normal to the bc plane": 24}, "electron_density_of_states_mass_mₑ": 6.3, "effective_density_of_conduction_states_at_300_K_per_cm3": 4e+20, "conduction_bottom_at": "Γ", "distance_to_the_next_conduction_band_of_its_spin_eV": 0.01, "hole_mass_mₑ": "over 50", "hole_masses_by_direction_mₑ": {"at 3° from the normal to the ab plane": "over 50", "along b": "over 50", "at 3° from a": "over 50"}, "hole_density_of_states_mass_mₑ": 40, "effective_density_of_valence_states_at_300_K_per_cm3": 6.3e+21, "valence_top_at": "Γ", "distance_to_the_next_valence_band_of_its_spin_eV": 1.16}, "structure": {"cell": {"a": 7.282, "b": 9.84, "c": 7.938, "beta": 113.13}, "sites": [["Ba", "4e", 0, 0.3363, 0.25], ["Ga", "4e", 0, 0.6869, 0.25], ["U", "4a", 0, 0, 0], ["O", "4e", 0, 0.0719, 0.25], ["O", "8f", 0.0943, 0.204, 0.6098], ["O", "8f", 0.193, 0.4319, 0.9041]], "relaxed_in": "r²SCAN+U (U = 1 eV on uranium)", "starting_structure": "a calculated one from the Alexandria database"}, "ground_state": {"method": "r²SCAN+U", "program": "dft", "energy_above_hull_meV_per_atom": 24, "magnetic_order": "antiferromagnetic"}, "notes_on_the_results": {"notes": ["Holes, whose edge lies at Γ: 1200 mₑ at 3° from the normal to the ab plane, 1400 along b and 4200 at 3° from a, with a harmonic mean of 1700. Their density-of-states mass, with all bands and valleys, is 39.7 mₑ. At the edge's own wavevector, the next band of its spin lies 1.22 eV lower. Among the states within 0.1 eV of the edge, that vertical distance falls to about 1.16 eV."], "on_the_method": {"known_error": "We have no test on magnets or on bands as narrow as its electrons' and holes', whose masses depend strongly on the functional and the U, and whose real carriers often hop as small polarons."}}, "run_times": {"this_property": ["r²SCAN+U single point with band energies, 5 runs (16 atoms, 180 k-points, spin-polarised): from 53 s (bands at 320 k-points) to 2.7 min (bands at 297 k-points) on 16 vCPUs, summing to 7.7 min.", "BoltzTraP2, band interpolation and Boltzmann transport (16 atoms, 16 bands, 406 irreducible k-points): 12 s on 4 vCPUs (Intel Xeon).", "Together these used 2.1 vCPU-hours."]}}